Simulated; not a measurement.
{"formula": "La6CuIn3", "space_group": "Pnnm", "property": "relaxed structure and formation energy", "method": {"name": "r²SCAN", "program": "dft", "known_error": "On alloys and other crystals with few anions or none in our tests, it missed measured formation enthalpies by 0.05 eV per atom and volumes by 1.5% on average. Its competing phases and elements may have used any of our builds. Put on one zero, their energies agreed within 0.13 meV per atom in nine of ten, but about one magnetic run in fifty ended in another state."}, "notes": ["A learned potential took the relaxation's first steps, and DFT finished it. No distortion of lower symmetry was looked for, except any that an order of spins or orbitals brings, so the crystal may be unstable against one.", "The hull is built from a list of measured and predicted phases of these elements, in the same method. Most of those were relaxed by a learned potential and then loosely by DFT, which in a few left the potential's cell as it was.", "In our tests the cohesive energies of 22 transition metals missed by 0.4 eV per atom on average, and a compound carries its elements' errors in proportion.", "The states at the Fermi level are averaged over about 0.1 eV.", "A label such as La1 counts that element's sites, in the structure's order.", "The formation energy is relative to double hcp La, fcc Cu and tetragonal In.", "Our list of phases has no other structure of this formula, so none was compared."], "values": {"formation_energy_eV_per_atom": -0.396, "energy_above_hull_meV_per_atom": 74, "cohesive_energy_eV_per_atom": 3.86, "band_gap_eV": 0.0, "states_at_fermi_level_per_eV_per_atom": 0.6, "unenhanced_sommerfeld_coefficient_mJ_per_K2_per_mol_of_atoms": 1.42, "density_g_per_cm3": 6.52, "volume_Å3_per_atom": 31.61, "magnetic_order": "none", "dimensions_of_bonding": 3, "is_polar": false, "nearest_neighbours_Å": {"La–Cu": 2.68, "La–In": 3.1}, "neighbours": {"La1": "1 Cu at 2.68 Å, 4 In (1 at 3.10, 1 at 3.24 and 2 at 3.25 Å) and 6 La at 3.80 to 4.15 Å", "La2": "1 Cu at 3.23 Å, 6 In (3 at 3.32 to 3.51 and 3 at 3.95 to 4.05 Å) and 6 La at 3.48 to 4.15 Å", "La3": "2 Cu at 3.29 Å, 5 In at 3.36 to 3.99 Å and 6 La at 3.38 to 4.09 Å", "Cu": "8 La (2 at 2.68, 2 at 3.23 and 4 at 3.29 Å, the nearest two 180° apart)", "In1": "8 La (2 at 3.10, 4 at 3.32 and 2 at 3.36 Å)", "In2": "11 La at 3.24 to 4.05 Å"}, "lowest_mixture_of_other_formulas": [{"formula": "La5In3", "space_group": "I4/mcm", "share_of_atoms": 0.8, "formation_energy_eV_per_atom": -0.547, "structure_is_by_analogy": true}, {"formula": "LaCu", "space_group": "Pnma", "share_of_atoms": 0.2, "formation_energy_eV_per_atom": -0.162, "structure_is_from": "the Materials Project"}], "energy_above_that_mixture_meV_per_atom": 74}, "structure": {"cell": {"a": 9.683, "b": 11.564, "c": 5.646}, "sites": [["La", "4g", -0.0007, 0.2317, 0], ["La", "4g", 0.3283, 0.9511, 0], ["La", "4g", 0.3396, 0.5578, 0], ["Cu", "2a", 0, 0, 0], ["In", "2c", 0, 0.5, 0], ["In", "4g", 0.333, 0.2547, 0]], "relaxed_in": "r²SCAN", "before_relaxation": {"source": "a calculated one from the Alexandria database", "space_group": "Pnnm", "cell": {"a": 9.673, "b": 11.643, "c": 5.638}, "sites": [["La", "4g", 0.0006, 0.234, 0], ["La", "4g", 0.3268, 0.9479, 0], ["La", "4g", 0.3399, 0.5586, 0], ["Cu", "2a", 0, 0, 0], ["In", "2c", 0, 0.5, 0], ["In", "4g", 0.3344, 0.2533, 0]]}}, "notes_on_the_results": {"notes": ["No lower state came from starting with parallel or opposed spins."]}, "run_times": {"relaxation_and_ground_state": ["The learned potential PET-MAD, first guess at the structure, which DFT may not use (20 atoms): 13 s on 4 vCPUs (AMD EPYC).", "r²SCAN single point (20 atoms, 16 k-points, spin-polarised): 57 s on 4 vCPUs (Intel Xeon).", "r²SCAN single point, 11 runs (20 atoms): from 22 s (72 k-points, light settings) to 70 s (72 k-points, spin-polarised, light settings) on 16 vCPUs (Intel Xeon), summing to 7.6 min.", "r²SCAN relaxation (20 atoms, 60 k-points, 6 steps): 57 s on 16 vCPUs (Intel Xeon).", "r²SCAN single point with band energies (20 atoms, 72 k-points, bands at 87 k-points): 63 s on 16 vCPUs (Intel Xeon).", "Together these used 2.6 vCPU-hours."]}}